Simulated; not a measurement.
{"formula": "ZrPdAuAl", "space_group": "P6_3mc", "property": "relaxed structure and formation energy", "method": {"name": "r²SCAN", "program": "our DFT code", "known_error": "On alloys and other crystals with few anions or none in our tests, it missed measured formation enthalpies by 0.05 eV per atom and volumes by 1.5% on average. Its competing phases and elements may have used any of our builds. Put on one zero, their energies agreed within 0.13 meV per atom in nine of ten, but about one magnetic run in fifty ended in another state."}, "notes": ["A learned potential took the relaxation's first steps, and DFT finished it. No distortion of lower symmetry was looked for, except any that an order of spins or orbitals brings, so the crystal may be unstable against one.", "The values with spin–orbit coupling rest on a further run, with no atom moved. All the others leave it out. In our tests on six compounds, our DFT code and VASP differed by 0.01 eV per atom on average in the coupling's effect on the formation energy.", "The hull is built from a list of measured and predicted phases of these elements, in the same method. Most of those were relaxed by a learned potential and then loosely by DFT, which in a few left the potential's cell as it was.", "In our tests the cohesive energies of 22 transition metals missed by 0.4 eV per atom on average, and a compound carries its elements' errors in proportion.", "The states at the Fermi level are averaged over about 0.1 eV.", "The formation energy is relative to ω-Zr (lower in r²SCAN than its usual form), fcc Pd (ferromagnetic in r²SCAN, unlike the real metal; the moments lower that metal by about 10 meV per Pd atom), fcc Au and fcc Al.", "Our list of phases has no other structure of this formula, so none was compared."], "values": {"formation_energy_eV_per_atom": -0.76, "energy_above_hull_meV_per_atom": 46, "cohesive_energy_eV_per_atom": 4.96, "band_gap_eV": 0.0, "states_at_fermi_level_per_eV_per_atom": 0.63, "unenhanced_sommerfeld_coefficient_mJ_per_K2_per_mol_of_atoms": 1.49, "density_g_per_cm3": 9.89, "volume_Å3_per_atom": 17.7, "magnetic_order": "none", "formation_energy_with_spin_orbit_eV_per_atom": -0.785, "band_gap_with_spin_orbit_eV": 0.0, "states_at_fermi_level_with_spin_orbit_per_eV_per_atom": 0.62, "dimensions_of_bonding": 3, "is_polar": true, "nearest_neighbours_Å": {"Pd–Al": 2.6, "Au–Al": 2.66, "Zr–Pd": 2.87}, "neighbours": {"Zr": "4 Pd (1 at 2.87 and 3 at 2.89 Å), 4 Au (1 at 2.88 and 3 at 2.89 Å) and 6 Al (3 at 3.24 and 3 at 3.38 Å)", "Pd": "3 Al at 2.60 Å, 4 Au (1 at 2.83 and 3 at 2.91 Å) and 4 Zr (1 at 2.87 and 3 at 2.89 Å)", "Au": "3 Al at 2.66 Å, 4 Pd (1 at 2.83 and 3 at 2.91 Å) and 4 Zr (1 at 2.88 and 3 at 2.89 Å)", "Al": "3 Pd at 2.60 Å, 3 Au at 2.66 Å and 6 Zr (3 at 3.24 and 3 at 3.38 Å)"}, "lowest_mixture_of_other_formulas": [{"formula": "Zr3PdAu2Al3", "space_group": "P-62m", "share_of_atoms": 0.375, "formation_energy_eV_per_atom": -0.78, "structure_is_from": "Alexandria"}, {"formula": "PdAl", "space_group": "P2_13", "share_of_atoms": 0.25, "formation_energy_eV_per_atom": -0.926, "structure_is_from": "the Materials Project"}, {"formula": "Zr2PdAu3", "space_group": "P4mm", "share_of_atoms": 0.25, "formation_energy_eV_per_atom": -0.729, "structure_is_from": "OQMD"}, {"formula": "ZrPdAu", "space_group": "I4mm", "share_of_atoms": 0.125, "formation_energy_eV_per_atom": -0.796, "structure_is_from": "OQMD"}], "energy_above_that_mixture_meV_per_atom": 46}, "structure": {"cell": {"a": 4.367, "c": 8.576}, "sites": [["Zr", "2b", "1/3", "2/3", 0], ["Pd", "2b", "1/3", "2/3", 0.3349], ["Au", "2b", "1/3", "2/3", 0.6646], ["Al", "2a", 0, 0, 0.262]], "relaxed_in": "r²SCAN", "before_relaxation": {"source": "a calculated one from the Open Quantum Materials Database", "space_group": "P6_3mc", "cell": {"a": 4.399, "c": 8.636}, "sites": [["Zr", "2b", "1/3", "2/3", 0], ["Pd", "2b", "1/3", "2/3", 0.3346], ["Au", "2b", "1/3", "2/3", 0.6639], ["Al", "2a", 0, 0, 0.2642]]}}, "notes_on_the_results": {"notes": ["No lower state came from starting with parallel or opposed spins."]}, "run_times": {"relaxation_and_ground_state": ["The learned potential PET-MAD, first guess at the structure, which DFT may not use (8 atoms): 10 s on 4 vCPUs (AMD EPYC).", "Our DFT code, r²SCAN single point, 8 runs: from 10 s (8 atoms, 256 k-points, light settings) to 28 s (16 atoms, 128 k-points, spin-polarised, light settings) on 4 vCPUs (AMD EPYC), summing to 2.3 min.", "Our DFT code, r²SCAN single point, 2 runs (16 atoms, 128 k-points, spin-polarised, light settings): 19 s each on 16 vCPUs (AMD EPYC).", "Our DFT code, r²SCAN relaxation (8 atoms, 405 k-points, 4 steps): 23 s on 4 vCPUs (AMD EPYC).", "Our DFT code, r²SCAN single point with band energies (8 atoms, 405 k-points, bands at 147 k-points): 32 s on 4 vCPUs (AMD EPYC).", "Our DFT code, r²SCAN single point with density of states (8 atoms, 196 k-points, 1,568-point k-mesh for the density of states): 18 s on 4 vCPUs (AMD EPYC).", "Our DFT code, r²SCAN+SOC single point with density of states (8 atoms, 196 k-points, 1,568-point k-mesh for the density of states): 18 s on 16 vCPUs (AMD EPYC).", "Together these used 30 vCPU-minutes."]}}